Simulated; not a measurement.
{"formula": "Sc4TcTl3", "space_group": "P4/mmm", "property": "plasma frequency and Fermi velocity", "method": {"name": "r²SCAN", "program": "The DFT code and BoltzTraP2 26.3.1", "known_error": "In our tests on 28 metals, its plasma frequencies missed the measured ones by 13% in the median and were mostly too high, most of all in the magnets Fe and FeSn, at 1.7 and 2.6 times the measured."}, "notes": ["BoltzTraP2 interpolated the bands from 1995 irreducible k-points. The sums over the Fermi surface are at 300 K, without spin–orbit coupling. The plasma frequency is Drude's, unscreened. All electrons are taken to have one mean free path λ, which isn't calculated. Correlations that make electrons heavier are left out.", "These are the figures of the magnetic order that is given, and can change much with that order."], "caution": "The crystal's structure or ground state is in some doubt; see the notes after the results.", "values": {"plasma_frequency_eV": 3.83, "rms_fermi_velocity_1e5_m_per_s": 4.37, "resistivity_times_mean_free_path_1e-16_ohm_m2": 17.2, "lowest_plasma_frequency_eV": 2.82, "highest_plasma_frequency_eV": 4.25, "resistivity_times_mean_free_path_along_best_axis_1e-16_ohm_m2": 15.2, "resistivity_times_mean_free_path_along_worst_axis_1e-16_ohm_m2": 23.6}, "structure": {"cell": {"a": 3.392, "c": 14.887}, "sites": [["Sc", "2g", 0, 0, 0.0982], ["Sc", "2g", 0, 0, 0.3636], ["Tc", "1c", 0.5, 0.5, 0], ["Tl", "1d", 0.5, 0.5, 0.5], ["Tl", "2h", 0.5, 0.5, 0.2288]], "relaxed_in": "r²SCAN", "starting_structure": "a calculated one from the Alexandria database"}, "ground_state": {"method": "r²SCAN", "program": "dft", "energy_above_hull_meV_per_atom": 0, "magnetic_order": "antiferromagnetic", "kind_of_order_is_decided_in_this_method": false}, "notes_on_the_results": {"notes": ["The plasma frequency is 4.25 eV in the ab plane and 2.82 along c, with a root mean square of 3.83. On their own k-mesh, these sums have 0.63 states per eV and atom at the Fermi level.", "The resistivity times λ is 15.2 × 10⁻¹⁶ Ω m² in the ab plane and 23.6 along c, with a harmonic mean of 17.2.", "The remaining notes are on the crystal's structure and ground state.", "The magnetic order is undecided, since the lowest states are too close to rank with confidence. DFT often gives a metal weak moments that the real one lacks, so this one's may not be real."]}, "run_times": {"this_property": ["r²SCAN single point with band energies, 10 runs (8 atoms, 512 k-points, spin-polarised): from 32 s (bands at 308 k-points) to 2.2 min (bands at 998 k-points) on 16 vCPUs (Intel Xeon), summing to 9.3 min.", "BoltzTraP2, band interpolation and Boltzmann transport, 5 runs (8 atoms): from 5 s (18 bands, 57 irreducible k-points) to 37 s (18 bands, 1,995 irreducible k-points) on 4 vCPUs (Intel Xeon), summing to 76 s.", "Together these used 2.6 vCPU-hours."]}}